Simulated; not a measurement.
{"material": "amorphous SiO₂/largely crystalline HfO₂ with an oxide layer of 50% Be and 50% V", "family": "dipole layers between amorphous silica and largely crystalline hafnia", "design": {"dopant": "V", "codopant": "Be", "share": 50}, "added_cations_1e14_per_cm2": {"Be": 3.63, "V": 3.63}, "method": "Learned potentials made this structure. NEP89 quenched the two films, and PET-MAD relaxed them, and then, with every mass set to 25 u, melted the middle of the stack at 5000 K, held it at 3200 K for 4.5 ps, cooled it to 1400 K in 9 ps and then to 100 K, and relaxed it. r²SCAN at 500 eV (PAW, Γ point, dipole correction) then relaxed it for up to 12 steps, towards 0.12 eV/Å. Atoms tagged 0 stayed where the potentials put them, and those tagged 2 moved as one body. The undoped stacks' and crystalline oxides' values were calculated beforehand in the DFT code, with the same PAW files. A threshold shift is the vacuum step of a blank, which is the same stack with a layer of HfO₂, less this stack's.", "check_against_measurements": "This method missed its check: for six elements, differences between mean shifts were 0.32 V off, where 0.25 was allowed and predicting no change gives 0.44. That supports a large change's direction, and not its size. The other quantities are unchecked. No measured shift was compared for Be. No measured shift was compared for V.", "limits": "There is no silicon channel, gate metal or fixed charge, and the layer was put at the interface by hand. The potentials have no explicit long-range electrostatics. PET-MAD's energies favour large dipoles more than r²SCAN's do, so it probably exaggerates differences between layers. The slab's free faces can set its gap. The melt's height is fixed by an assumed volume for each oxide, which the added thickness mostly repeats.", "note": "This is one small glass. Its step scatters from glass to glass by 0.6 to 1.2 V, depending on the layer, so only the mean of many is a prediction. A state's shares are as the DFT code divides it among the atoms, and another division would give other shares.", "zero_of_the_shifts": "The blank only adds HfO₂ to HfO₂, which should shift nothing, yet its vacuum step lies 0.26 ± 0.05 V from that of the stack with no layer, for an unknown cause. So the zero of these shifts is unsure by about that much, and those from the blank were mostly more negative than the measured ones.", "threshold_shift_of_all_cells_V": {"mean": 0.004, "standard_error": 0.084, "cells": 123, "mean_from_the_stack_with_no_layer": 0.261}, "r2SCAN": {"vacuum_step_hafnia_less_silica_eV": -2.443, "slab_gap_eV": 1.768, "highest_filled_state_shares": {"Si": 0.01, "O": 0.93, "Hf": 0.05, "Be": 0.01, "V": 0.01}, "lowest_empty_state_shares": {"Si": 0.01, "O": 0.24, "Hf": 0.01, "Be": 0.01, "V": 0.74}, "threshold_shift_V": 0.899, "largest_force_left_eV_per_angstrom": 0.669, "dopants": {"Be": {"effective_coordination_number": 3.32, "oxygen_bond_angstrom": 1.576, "share_of_its_oxygens_on_Si": 0.33, "share_of_its_oxygens_on_Hf": 0.58}, "V": {"effective_coordination_number": 4.09, "oxygen_bond_angstrom": 1.739, "share_of_its_oxygens_on_Si": 0.24, "share_of_its_oxygens_on_Hf": 0.59}}, "Si_O_Si_bridges": 41, "oxygens_on_one_Si": 14, "O_O_bonds": 0}, "structure_from_the_learned_potentials": {"cell_angstrom": [10.5, 10.5, 29.0], "elements": "Si O Si Si Si O O O O Si O O Si O O O O O Si O O Si O O Si Si O Si O Si O O O O Si O O Si O Si O O O Si Si O Si Si Si O Si O O O Si O O O O O O O O Si O O O O O Si O O Hf O Hf O O O O O O Hf O O O Hf Hf O Hf O O Hf Hf Hf O O Hf O Hf O O Hf Hf Hf O Hf O O O Hf O O Hf Hf Hf O O O O O O Hf O O Hf O O O O O O O O O O Hf O O Hf Hf O O O O Be O Be O O O O O O V Be V O O V O O O O Be O V", "tags": "0000100111000100000111001101100111011011100001101100001110011011110010002212121222122121222221112111211221222211221221211221112222211111121111111111111111111111111111", "positions_angstrom": [[8.664, 9.329, 6.419], [10.185, 8.838, 6.358], [7.684, 6.596, 6.272], [7.259, 2.282, 8.698], [0.098, 9.585, 13.64], [2.057, 10.131, 6.34], [5.978, 1.662, 7.904], [2.536, 5.465, 11.646], [6.898, 8.336, 12.806], [2.667, 2.309, 9.341], [9.453, 3.037, 5.425], [3.985, 9.291, 7.815], [4.941, 5.082, 6.445], [9.535, 8.765, 12.617], [10.035, 4.465, 7.674], [1.264, 8.725, 8.404], [8.048, 9.364, 7.939], [1.68, 3.224, 8.471], [7.469, 8.053, 8.738], [7.812, 10.491, 11.894], [3.334, 7.504, 9.542], [8.123, 8.925, 11.827], [6.226, 5.941, 5.929], [8.746, 0.332, 5.808], [5.166, 4.335, 9.372], [4.11, 5.171, 11.909], [8.416, 2.32, 7.582], [8.236, 1.495, 11.487], [4.02, 3.185, 9.609], [5.539, 1.998, 6.358], [4.389, 0.881, 6.088], [3.979, 0.945, 11.946], [0.942, 7.367, 10.706], [7.763, 1.477, 9.945], [3.386, 0.126, 7.129], [2.38, 9.554, 10.741], [0.473, 4.905, 10.12], [2.026, 5.938, 6.292], [7.531, 2.536, 12.431], [10.21, 10.428, 19.843], [6.663, 3.712, 9.244], [6.88, 1.986, 5.436], [7.811, 8.13, 5.671], [4.512, 8.522, 9.116], [0.859, 4.606, 8.588], [9.842, 1.721, 11.437], [0.855, 1.556, 11.936], [1.22, 8.806, 6.782], [1.004, 5.865, 11.318], [5.037, 5.39, 10.603], [9.922, 4.499, 6.045], [8.8, 5.603, 5.65], [1.813, 5.718, 7.893], [5.887, 7.891, 8.598], [3.792, 9.961, 11.463], [0.217, 4.223, 14.886], [0.032, 5.744, 12.611], [4.932, 5.23, 8.049], [3.539, 5.602, 5.827], [4.139, 8.997, 12.789], [0.976, 0.116, 12.689], [0.9, 5.006, 5.529], [4.9, 9.514, 10.346], [1.919, 8.286, 9.824], [7.967, 8.231, 10.325], [1.558, 6.912, 16.775], [4.967, 3.49, 6.134], [1.839, 7.519, 6.039], [1.842, 1.842, 10.662], [8.409, 1.913, 6.011], [7.998, 6.759, 7.886], [3.024, 1.074, 8.373], [6.204, 5.158, 22.049], [7.316, 3.408, 21.759], [6.349, 8.498, 16.855], [10.037, 10.406, 21.561], [5.372, 8.036, 15.156], [7.646, 1.659, 23.573], [3.547, 1.829, 19.362], [4.838, 1.656, 23.525], [10.036, 3.401, 21.557], [3.54, 10.405, 23.148], [6.22, 3.214, 17.797], [2.068, 10.405, 21.756], [7.317, 10.41, 21.759], [6.61, 5.366, 17.55], [0.952, 1.655, 22.038], [0.912, 0.061, 17.453], [0.954, 8.655, 22.04], [2.396, 8.656, 23.57], [2.395, 1.658, 23.564], [8.792, 3.406, 23.146], [0.954, 5.154, 22.039], [1.994, 5.354, 18.03], [10.225, 8.498, 16.939], [0.555, 1.39, 19.91], [6.205, 8.66, 22.047], [1.455, 1.921, 15.776], [4.513, 6.807, 19.538], [3.137, 9.925, 18.367], [4.788, 10.408, 21.565], [4.555, 4.353, 14.564], [5.785, 1.424, 15.903], [8.791, 10.408, 23.148], [7.648, 5.157, 23.575], [2.356, 1.467, 17.69], [10.09, 1.656, 23.517], [4.838, 5.157, 23.523], [2.066, 6.905, 21.757], [6.202, 1.659, 22.048], [9.004, 10.415, 18.848], [5.558, 5.239, 15.975], [3.54, 6.905, 23.149], [3.538, 3.405, 23.148], [4.824, 0.0, 19.354], [10.035, 6.904, 21.557], [4.838, 8.655, 23.52], [2.615, 7.172, 19.058], [2.395, 5.155, 23.569], [3.494, 2.432, 14.236], [6.152, 2.97, 14.659], [8.794, 6.906, 23.148], [7.648, 8.662, 23.574], [0.772, 5.094, 19.684], [4.976, 3.261, 19.432], [6.033, 1.586, 19.96], [4.787, 6.906, 21.564], [10.09, 5.154, 23.514], [4.787, 3.406, 21.565], [2.067, 3.407, 21.752], [10.09, 8.651, 23.516], [8.042, 9.104, 16.083], [5.314, 7.021, 17.783], [5.784, 10.284, 17.542], [4.042, 1.717, 16.718], [9.448, 0.028, 16.67], [3.77, 4.857, 18.725], [7.316, 6.909, 21.764], [1.535, 8.645, 18.01], [10.387, 3.299, 19.353], [2.712, 4.437, 15.481], [5.976, 5.212, 19.793], [1.243, 2.722, 13.022], [8.239, 4.309, 16.608], [3.911, 2.215, 12.713], [1.519, 3.344, 18.04], [8.913, 7.699, 16.413], [8.226, 4.644, 13.887], [9.871, 0.054, 14.745], [4.583, 5.902, 13.273], [9.66, 6.729, 15.251], [9.774, 2.227, 17.576], [7.721, 1.391, 16.539], [9.731, 5.339, 14.154], [0.542, 7.593, 15.626], [1.851, 3.056, 14.677], [5.798, 0.001, 14.455], [4.36, 3.642, 12.399], [8.178, 2.917, 17.5], [5.511, 8.646, 19.887], [0.655, 9.077, 19.83], [8.449, 3.655, 19.113], [7.785, 6.976, 17.28], [7.356, 3.331, 13.663], [0.971, 8.505, 14.446], [5.569, 8.954, 13.749]]}, "structure_after_r2SCAN": {"cell_angstrom": [10.5, 10.5, 29.0], "elements": "Si O Si Si Si O O O O Si O O Si O O O O O Si O O Si O O Si Si O Si O Si O O O O Si O O Si O Si O O O Si Si O Si Si Si O Si O O O Si O O O O O O O O Si O O O O O Si O O Hf O Hf O O O O O O Hf O O O Hf Hf O Hf O O Hf Hf Hf O O Hf O Hf O O Hf Hf Hf O Hf O O O Hf O O Hf Hf Hf O O O O O O Hf O O Hf O O O O O O O O O O Hf O O Hf Hf O O O O Be O Be O O O O O O V Be V O O V O O O O Be O V", "tags": "0000100111000100000111001101100111011011100001101100001110011011110010002212121222122121222221112111211221222211221221211221112222211111121111111111111111111111111111", "positions_angstrom": [[8.664, 9.329, 6.419], [10.185, 8.838, 6.358], [7.684, 6.596, 6.272], [7.259, 2.282, 8.698], [0.066, 9.384, 13.443], [2.057, 10.131, 6.34], [5.978, 1.662, 7.904], [2.56, 5.416, 11.552], [6.867, 8.25, 12.809], [2.668, 2.304, 9.325], [9.453, 3.037, 5.425], [3.985, 9.291, 7.815], [4.941, 5.082, 6.445], [9.512, 8.527, 12.495], [10.035, 4.465, 7.674], [1.264, 8.725, 8.404], [8.048, 9.364, 7.939], [1.68, 3.224, 8.471], [7.469, 8.053, 8.738], [7.91, 10.381, 11.833], [3.348, 7.484, 9.535], [8.077, 8.797, 11.802], [6.226, 5.941, 5.929], [8.746, 0.332, 5.808], [5.171, 4.318, 9.363], [4.102, 5.108, 11.909], [8.416, 2.32, 7.582], [8.238, 1.396, 11.417], [4.017, 3.176, 9.611], [5.539, 1.998, 6.358], [4.389, 0.881, 6.088], [3.887, 0.854, 12.038], [0.965, 7.343, 10.706], [7.861, 1.4, 9.857], [3.386, 0.126, 7.129], [2.392, 9.538, 10.69], [0.44, 4.892, 10.109], [2.026, 5.938, 6.292], [7.336, 2.376, 12.25], [10.112, 10.092, 19.324], [6.669, 3.688, 9.272], [6.88, 1.986, 5.436], [7.811, 8.13, 5.671], [4.512, 8.522, 9.116], [0.859, 4.606, 8.588], [9.828, 1.779, 11.556], [0.866, 1.432, 11.874], [1.22, 8.806, 6.782], [1.038, 5.834, 11.273], [5.073, 5.313, 10.644], [9.922, 4.499, 6.045], [8.8, 5.603, 5.65], [1.813, 5.718, 7.893], [5.887, 7.891, 8.598], [3.782, 9.89, 11.467], [0.36, 3.982, 14.861], [0.147, 5.599, 12.61], [4.932, 5.23, 8.049], [3.539, 5.602, 5.827], [4.074, 8.822, 12.716], [0.916, -0.048, 12.526], [0.9, 5.006, 5.529], [4.908, 9.518, 10.346], [1.93, 8.262, 9.8], [7.938, 8.136, 10.312], [1.386, 6.619, 16.346], [4.967, 3.49, 6.134], [1.839, 7.519, 6.039], [1.816, 1.798, 10.618], [8.409, 1.913, 6.011], [7.998, 6.759, 7.886], [3.024, 1.074, 8.373], [6.071, 4.825, 21.566], [7.183, 3.076, 21.276], [6.281, 8.256, 16.931], [9.904, 10.073, 21.078], [5.234, 8.008, 15.2], [7.513, 1.326, 23.09], [3.248, 1.402, 19.345], [4.704, 1.323, 23.042], [9.903, 3.068, 21.074], [3.407, 10.073, 22.665], [6.182, 2.89, 17.316], [1.935, 10.072, 21.273], [7.184, 10.078, 21.276], [6.828, 5.093, 17.439], [0.819, 1.322, 21.555], [0.598, -0.212, 17.362], [0.821, 8.323, 21.557], [2.263, 8.324, 23.087], [2.262, 1.325, 23.081], [8.659, 3.073, 22.663], [0.821, 4.822, 21.556], [1.849, 5.019, 17.512], [10.115, 8.257, 16.554], [0.397, 1.108, 19.454], [6.072, 8.327, 21.564], [1.511, 1.506, 15.587], [4.333, 6.375, 19.096], [2.98, 9.665, 17.846], [4.655, 10.076, 21.082], [4.589, 4.351, 14.554], [5.485, 1.346, 15.728], [8.658, 10.075, 22.664], [7.515, 4.824, 23.092], [2.06, 1.171, 17.684], [9.957, 1.324, 23.034], [4.705, 4.824, 23.04], [1.933, 6.573, 21.274], [6.069, 1.326, 21.565], [8.751, 10.006, 18.524], [5.897, 5.086, 15.723], [3.407, 6.572, 22.666], [3.405, 3.073, 22.665], [4.616, -0.266, 18.94], [9.902, 6.572, 21.074], [4.705, 8.322, 23.037], [2.496, 6.866, 18.557], [2.262, 4.823, 23.086], [3.686, 2.247, 14.41], [6.099, 2.849, 14.46], [8.661, 6.573, 22.665], [7.515, 8.329, 23.091], [0.587, 4.833, 19.26], [4.728, 2.843, 18.866], [5.866, 1.284, 19.477], [4.654, 6.573, 21.081], [9.957, 4.821, 23.031], [4.654, 3.073, 21.082], [1.934, 3.075, 21.269], [9.957, 8.318, 23.033], [7.846, 8.786, 15.864], [5.306, 6.579, 17.47], [5.624, 10.144, 17.152], [3.957, 1.815, 17.047], [9.216, -0.254, 16.382], [3.522, 4.516, 18.466], [7.183, 6.576, 21.281], [1.428, 8.335, 17.577], [10.098, 3.12, 18.962], [2.78, 4.236, 15.63], [5.844, 4.805, 19.347], [1.454, 2.476, 13.042], [8.257, 3.976, 16.047], [3.972, 2.119, 12.801], [1.264, 3.046, 17.71], [8.789, 7.457, 16.176], [8.363, 4.331, 13.564], [9.795, -0.168, 14.524], [4.548, 5.863, 13.27], [9.507, 6.465, 15.002], [9.536, 1.851, 17.298], [7.556, 1.117, 16.005], [9.786, 5.044, 14.026], [0.397, 7.364, 15.299], [1.904, 2.803, 14.695], [5.592, -0.073, 14.247], [4.232, 3.58, 12.458], [8.028, 2.608, 16.913], [5.438, 8.356, 19.277], [0.539, 8.718, 19.402], [8.269, 3.688, 18.501], [7.875, 6.769, 17.274], [7.278, 3.15, 13.489], [0.96, 8.305, 14.224], [5.484, 8.821, 13.73]]}, "run_times": ["melt and quench of 2 cells with the learned potential PET-MAD, 64 runs (166 atoms): 1,975 to 5,824 s each on 4 vCPUs (AMD EPYC, Intel Xeon).", "r²SCAN relaxation, 127 runs (166 atoms): 112 to 1,187 s each on 16 vCPUs (AMD EPYC, Intel Xeon).", "HSE06 single point, 4 runs (166 atoms): 580 to 856 s each on 16 vCPUs (AMD EPYC, Intel Xeon)."]}